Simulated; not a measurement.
{"fragment": "COOH", "formula": "CHO2", "face": "PtSi(011)", "about": "Part of a network of reactions for the thermal atomic layer deposition of PtSi on itself. The slab was cut from the crystal at rev-vdW-DF2's lattice (a = 5.657, b = 3.626, c = 5.967 Å), and is 8.2 Å thick, with its lowest 50% of atoms held and Si outermost. In rev-vdW-DF2 it had the lowest surface energy of 37 endings of 9 low-index faces that aren't polar, each in its smallest cell, at chemical potentials midway between those of the film's equilibria with its two neighbouring solids. In rev-vdW-DF2's tests of this slab with Cl, CO and an adatom, a finer k-mesh than the energies' moved an energy of adsorption by up to 0.02 eV (1.4%), and more held layers by 0.11 eV (9.7%), where the percentages are of those energies' mean size.", "method": "Plane-wave PAW DFT. rev-vdW-DF2 made the structures and vibrations, from starts that learned potentials proposed, and r²SCAN+rVV10, optB88-vdW and RPBE are single points on those structures. optB88-vdW is close kin to rev-vdW-DF2, so their agreement shows little, and RPBE has no dispersion, so it binds large fragments too weakly. A star marks what is adsorbed. Each fragment is alone in its cell on a clean face, where a film that grows is crowded and rough. Energies are electronic, with no zero-point energy unless they say so. The slab is Pt48Si48, with its lowest 48 atoms held, in a cell of 1.58 nm² by 25 Å, with a dipole correction. Its k-mesh is 2×2 shifted for structures and 2×2 shifted for energies, which are extrapolated from a Gaussian smearing of 0.2 eV. Each energy had a search for lower electronic states. rev-vdW-DF2's also tested for a magnet, and the other methods have spin only where it found one. Free molecules and solids were relaxed in rev-vdW-DF2 too, in cells and meshes of their own, and each method has one cutoff for them and the slab. Atoms count as bonded within 1.22 times the sum of their covalent radii plus 0.1 Å, and hollows of different stacking aren't told apart. Wavenumbers are with the slab held still, so by the reduced mass the stretch of a bond to one of its atoms is too low, by up to about half where that atom is much the lighter.", "search": "The learned potential PET-MAD relaxed 112 starts, which were made by docking it at random sites. It then tried 64 changes to the lowest. Another learned potential relaxed 144 more starts. DFT relaxed 5 of the proposed structures.", "known_errors": ["Against 9 binding energies of H, O and small molecules on Ru, Rh and Ir, derived from measurements, the mean absolute error was 0.33 eV (29% of the mean size) in rev-vdW-DF2, 0.49 (43%) in r²SCAN+rVV10, 0.33 (29%) in optB88-vdW and 0.29 (25%) in RPBE. In rev-vdW-DF2, all of them were too strong. RPBE's error is mostly that of NH₃ and two alkanes, which it binds too weakly or not at all. In rev-vdW-DF2, 7 differences between them of over 0.2 eV (0.61 on average) were 25% off, and 100% had the right sign. So rev-vdW-DF2 missed our pass mark (0.2 eV and 25%, with differences under 50% off and 85% right in sign). Trends between faces are barely tested. No measured case had a halogen, a precursor or a large ligand, or was on Mo or a compound.", "A random 75 early fragments were searched again, about three times as hard and from another seed. In rev-vdW-DF2 that found a state over 0.1 eV lower (3% of a mean formation energy) in 6 of them, by at most 0.8 eV. The larger ones among them had had about 50 to 65 starts on PET-MAD, where later ones have 112."], "first_starts_that_became_something_else_on_PET-MAD": {"CO* + OH*": 11, "CO2* + H*": 1}, "formation_energy_eV": {"reaction": "2 H2O(g) + CH4(g) → COOH* + 3.5 H2(g)", "rev-vdW-DF2": 1.4, "r²SCAN+rVV10": 1.54, "optB88-vdW": 1.3, "RPBE": 1.92, "range": "0.62 eV, 40% of their mean size (0.24 eV without RPBE)", "signs": "agree"}, "in_rev-vdW-DF2": {"bonded": "C to 1 Si", "bonds_to_the_slab_Å": {"C2–Si(s)": [1.94]}, "own_bonds_Å": {"O1–C2": 1.21, "C2–O3": 1.36, "O3–H4": 0.98}, "bader_charge_e": -0.68, "bader_charges_e": {"O1": -1.12, "C2": 0.95, "O3": -1.07, "H4": 0.56}, "work_function_eV": {"clean": 5.07, "with_it": 4.96}, "largest_move_of_a_slab_atom_Å": 0.09, "poses_and_their_eV_above_it_on_the_structures_mesh": [["C to 1 Si", 0.0], ["O to 1 Si; C to 1 Si", 0.27]], "structure_Å": "O1 0.00 0.00 2.47; C2 -0.28 -0.98 1.82; O3 -0.38 -2.23 2.35; H4 -0.18 -2.15 3.31; Si(s) -0.66 -0.92 -0.08"}, "run_times": ["a search for a fragment's poses with the learned potential PET-MAD (100 atoms): 543 s on 16 vCPUs (AMD EPYC).", "relaxations with a learned potential, and not DFT (100 atoms): 25 s on one shared H100.", "rev-vdW-DF2 relaxation of a slab, 6 runs (96 to 100 atoms): 43 to 263 s each on 16 vCPUs (AMD EPYC, Intel Xeon).", "rev-vdW-DF2 single point on a slab, with a search for lower electronic states, 3 runs (96 to 100 atoms): 25 to 405 s each on 16 vCPUs (AMD EPYC, Intel Xeon).", "r²SCAN+rVV10 single point on a slab, with a search for lower electronic states, 2 runs (96 to 100 atoms): 137 to 894 s each on 16 vCPUs (AMD EPYC, Intel Xeon).", "optB88-vdW single point on a slab, with a search for lower electronic states, 2 runs (96 to 100 atoms): 42 to 72 s each on 16 vCPUs (AMD EPYC).", "RPBE single point on a slab, with a search for lower electronic states, 2 runs (96 to 100 atoms): 25 to 35 s each on 16 vCPUs (AMD EPYC).", "rev-vdW-DF2 force constants of an adsorbate by finite differences in the DFT code (100 atoms): 523 s on 16 vCPUs (AMD EPYC)."]}